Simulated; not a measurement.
{"series": "The resistivity of foreign atoms on the Li site of Al3Li", "what_changes": "the foreign element", "about": "These values are gathered from the members' own records, and the series may have further members that aren't given here. A pair of members is compared in the methods that have both. The methods disagree on it if two put it in opposite orders, each by more than any stated margin, and it's otherwise too close to tell if one is within that margin. Signs are counted likewise. A percentage is null where the mean size is within the margin. Agreement between methods doesn't show that they're right.", "quantities": [{"quantity": "the added resistivity in the dilute limit, in µΩ·cm per at.%, as a mean over directions", "methods_and_checks": ["The cold residual resistivity of a lone relaxed defect, by plane-wave PAW DFT, with no spin–orbit coupling. This method passed its lab check on elemental metals. The main method differed from the measured residual resistivities of 67 solutes and vacancies, in 12 elemental metals, by 30% on average, where our limit for passing is 35%. The 6 vacancies were off by a factor of 1.6 on average (5 too high), and the 12 solutes in cobalt by a factor of 1.6 on average (11 too low). The worst was a magnetic solute, too low by a factor of 4.9 in r²SCAN, but within a quarter in three other functionals. The main method differed from 6 less certain values, among them Ru's only two, by a factor of 2.3 on average. We found no measurement for Rh, Ir or a compound."], "members": [{"member": "C beside a vacancy on the Li site", "note": "Its r²SCAN energy of formation is about 0.4 eV higher than in the small cell, and so may not have converged. In r²SCAN it lies 0.2 eV above two separate defects, C between the sites and a vacancy on the Li site, so it's probably only metastable against parting into those.", "r²SCAN": 10.9, "PBEsol": 10.3, "RPBE": 10.3, "LAK": 11.3}, {"member": "N beside a vacancy on the Li site", "note": "Its r²SCAN energy of formation is about 0.3 eV higher than in the small cell, and so may not have converged.", "r²SCAN": 9.77, "PBEsol": 9.34, "RPBE": 9.29, "LAK": 10.1}, {"member": "O beside a vacancy on the Li site", "note": "In r²SCAN it lies 0.3 eV above two separate defects, O between the sites and a vacancy on the Li site, so it's probably only metastable against parting into those.", "r²SCAN": 7.58, "PBEsol": 7.36, "RPBE": 7.39, "LAK": 7.78}, {"member": "Cl bound to a vacancy on the Li site", "note": "In r²SCAN it's only metastable, since the same atoms are 0.96 eV lower as a pair: Cl at a vacancy of Al, near Al on the Li site.", "r²SCAN": 9.12, "PBEsol": 8.91, "RPBE": 8.87, "LAK": 9.32}], "agreement": {"margin": 0.1, "all methods": {"on_each_member's_sign": {"agree": 4, "disagree": 0}, "on_each_pair's_order": {"agree": 6, "disagree": 0}}, "PBEsol against r²SCAN": {"on_each_member's_sign": {"agree": 4, "disagree": 0}, "on_each_pair's_order": {"agree": 6, "disagree": 0}, "mean_difference": -0.365, "mean_absolute_difference_as_percent_of_the_mean_size": 3.9, "mean_absolute_difference_in_changes_between_members_as_percent_of_their_mean_size": 13.0}, "RPBE against r²SCAN": {"on_each_member's_sign": {"agree": 4, "disagree": 0}, "on_each_pair's_order": {"agree": 6, "disagree": 0}, "mean_difference": -0.38, "mean_absolute_difference_as_percent_of_the_mean_size": 4.1, "mean_absolute_difference_in_changes_between_members_as_percent_of_their_mean_size": 13.8}, "LAK against r²SCAN": {"on_each_member's_sign": {"agree": 4, "disagree": 0}, "on_each_pair's_order": {"agree": 6, "disagree": 0}, "mean_difference": 0.283, "mean_absolute_difference_as_percent_of_the_mean_size": 3.0, "mean_absolute_difference_in_changes_between_members_as_percent_of_their_mean_size": 6.9}}}]}